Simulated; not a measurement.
{"formula": "ZrFe4Ag", "space_group": "F-43m", "property": "orbital make-up of the electronic states", "method": {"name": "r²SCAN, with Löwdin's projections of the states", "program": "our DFT code", "known_error": "In our tests on 61 crystals, our DFT code and VASP agreed within 0.05 eV on a centre and 1 point on a share nine times in ten, but another choice of orbitals often changes a share by 10 to 60% of itself, and typically moves a centre by 0.1 eV, or by 0.3 for an early metal's d and 0.7 for a metal's p."}, "notes": ["Our DFT code projects the states on free atoms' orbitals, made orthogonal by Löwdin's method, and our own script averages over energy, so counts and shares are approximate.", "A shell's centre is the mean energy of the middle 80% of its filled states, over all its element's atoms, and its marks are the means around their 10% and 90% points. Its count includes its share of the bonds, so a formally empty shell has one too.", "Energies are from the Fermi level, and states are counted down to −12 eV, or −17 for Zr 4d. A shell may have gaps between its marks, so its centre is a mean and needn't be a level. Weight in a distant band can pull a mark far out, and the centre too.", "Densities of states are of both spins, and are converged to about 5%, except beside narrow peaks and in dips. Those at the Fermi level are averaged over about 0.1 eV, so beside a steep edge they take in its tail.", "The rest of the states lies in shells that aren't named, such as most elements' outer s, or in no orbital, as between the atoms. Most metals' empty p shells aren't projected on, so their neighbours' counts and shares take in part of that weight.", "The remaining notes are on the crystal's structure and ground state.", "r²SCAN puts the magnetic metals Cr, Fe and Co too low in energy beside many of their compounds, so one that has been made can seem unstable, most of all where that element is among its competing phases.", "r²SCAN can give a metal moments that are too large, or that the real one lacks, and can choose the wrong order."], "values": {"filled_shells": {"Zr 4d": {"electrons_per_atom": 3.3, "centre_eV": -2.29, "lower_mark_eV": -5.2, "upper_mark_eV": -0.5}, "Fe 3d": {"electrons_per_atom": 6.8, "centre_eV": -2.49, "lower_mark_eV": -4.4, "upper_mark_eV": -0.8}, "Ag 4d": {"electrons_per_atom": 9.7, "centre_eV": -5.27, "lower_mark_eV": -5.8, "upper_mark_eV": -3.5}}, "states_at_the_fermi_level_per_eV_per_atom": 0.3, "mean_states_per_eV_per_atom_in_ranges_from_the_fermi_level": {"−1.5 to 0 eV": 1.06, "−0.3 to 0 eV": 0.47, "0 to 0.3 eV": 0.73, "0 to 1.5 eV": 0.7}, "shares_at_the_fermi_level_percent": {"Fe 3d": 45, "Zr 4d": 24, "Ag 4d": 2, "the rest": 29}, "states_at_the_fermi_level_per_eV_per_atom_of_its_element": {"Zr 4d": 0.43, "Fe 3d": 0.21, "Ag 4d": 0.029}}, "structure": {"cell": {"a": 7.001}, "sites": [["Zr", "4a", 0, 0, 0], ["Fe", "16e", 0.6262, 0.6262, 0.6262], ["Ag", "4c", 0.25, 0.25, 0.25]], "relaxed_in": "r²SCAN", "starting_structure": "a calculated one from the Alexandria database"}, "ground_state": {"method": "r²SCAN", "program": "our DFT code", "energy_above_hull_meV_per_atom": 108, "magnetic_order": "ferrimagnetic"}, "notes_on_the_results": {"notes": ["Within 1.5 eV of the Fermi level the density of states, per eV and atom and averaged over about 0.1 eV, is highest (1.86) at −1.10 eV. Within 1.5 eV of the Fermi level it is lowest (0.30) at the Fermi level."]}, "run_times": {"this_property": ["Our DFT code, r²SCAN single point with density of states (6 atoms, 9×9×9 k-mesh, 16×16×16 k-mesh for the density of states, spin-polarised): 1.8 min on 4 vCPUs (Intel Xeon)."]}}